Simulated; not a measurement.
{"formula": "CaGe2O5", "space_group": "P-1", "property": "point defect", "of": {"defect": "Ca on Ge's site", "site": ["Ge", "1a", 0, 0, 0]}, "method": {"name": "DD-RSH-CAM supercell at one k-point, with the atoms held where r²SCAN left them after a search in PBEsol, and corrected for its size", "program": "VASP 6.6.1, with our DFT code for the band gap and the permittivities, and pydefect 0.10.1 for the correction", "known_error": "This sort of defect wasn't checked systematically, but donors' levels deeper than 0.1 eV were 0.4 eV from measured ones on average, and anion vacancies' 0.2 eV."}, "notes": ["Only the nearest neighbours are listed, so longer bonds may be left out.", "In our tests on nine oxides of Zn, Cd or main-group metals, DD-RSH-CAM's gap was always wider than the measured one, by 0.7 eV on average. So this gap may be too wide, and levels may lie nearer one edge or both than is given.", "The remaining notes are on the crystal's structure and ground state.", "The gap in r²SCAN is typically 20 to 30% too narrow, by our tests."], "caution": "Some of these results are doubtful; see the notes after them.", "structure": {"cell": {"a": 5.424, "b": 5.536, "c": 6.882, "alpha": 105.19, "beta": 101.96, "gamma": 106.73}, "sites": [["Ca", "2i", 0.3387, 0.6807, 0.2308], ["Ge", "1a", 0, 0, 0], ["Ge", "1b", 0, 0, 0.5], ["Ge", "2i", 0.3113, 0.6807, 0.7421], ["O", "2i", 0.068, 0.9299, 0.2459], ["O", "2i", 0.0787, 0.6851, 0.8849], ["O", "2i", 0.2597, 0.3571, 0.5812], ["O", "2i", 0.3, 0.8867, 0.589], ["O", "2i", 0.3777, 0.2346, 0.0656]], "relaxed_in": "r²SCAN", "starting_structure": "a measured one from the Crystallography Open Database"}, "values": {"host_band_gap_eV": 6.35, "stable_charges": [1, -1, -2], "transition_levels": [{"charges": "+1/-1", "above_valence_band_eV": 1.49, "below_conduction_band_eV": 4.86}, {"charges": "-1/-2", "above_valence_band_eV": 3.05, "below_conduction_band_eV": 3.3}]}, "ground_state": {"method": "r²SCAN", "program": "our DFT code", "energy_above_hull_meV_per_atom": 0, "magnetic_order": "none"}, "notes_on_the_results": {"notes": ["Charges from +2 to −2 were calculated, in a supercell of 80 atoms whose images lie 9.9 Å apart. There, at one mean-value k-point, away from Γ, VASP relaxed 16 defect structures with PBEsol, and then, with r²SCAN, the best at each charge that the defect held. A relaxation stops, often at its first step in the second functional, once it is predicted to gain under 4 meV more in the first or 8 meV in the second, and that gain is counted. One that runs out of steps may have up to 50 meV left. The size correction (after Kumagai and Oba) uses a static permittivity of 10.7 to 12.1 by axis. Of three sites it is on the one that is lowest at a charge of −2, by 0.10 and 1.03 eV in PBEsol. Its other charges were started only there, and on another site its levels may differ.", "VASP then ran DD-RSH-CAM on five of the defect's structures and on the perfect cell, with the atoms held. Those are the states that were stable in r²SCAN or might become so, and the hybrid hasn't tested any other charge. The valence-band top is the perfect cell's highest level, moved by r²SCAN's step from its k-point to the true top, and the gap of 6.4 eV is DD-RSH-CAM's by our DFT code. DD-RSH-CAM's share of exact exchange falls from 100% at short range to 28% at long range, which is the inverse of the crystal's electronic permittivity, and is half way between at 0.3 Å.", "As the Fermi level rises through the gap, the defect's charge goes from +1 to −1, then −2. (+1/−1) lies 1.49 eV above the valence-band top and 4.86 eV below the conduction-band bottom. It takes more than one electron at once (negative U), and there the charge 0 lies 0.55 eV higher. (−1/−2) lies 3.05 eV above the valence-band top and 3.30 eV below the conduction-band bottom.", "Counting from the valence-band top, the study from r²SCAN's energies, in HSE06's gap of 4.6 eV, has (+1/−1) unsettled at 0.34 eV; (−1/−2) at 2.12 eV. That puts (−1/−2) 2.50 eV below HSE06's conduction-band bottom. That study's energy at a charge of −1 isn't plain r²SCAN's, whose self-interaction tends to spread a carrier. The trapped hole's energy is taken from its orbital, as calculated in the same structure without that carrier. Not all of that study's levels are settled.", "At a charge of −2, it has 6 O at 2.13 to 2.28 Å, where Ge had 6 O at 1.82 to 1.97 Å. At a charge of −1, with one unpaired electron and 69% of the atoms' spin on one O, it has 6 O at 2.10 to 2.27 Å, where Ge had 6 O at 1.82 to 1.97 Å. At a charge of +1, with one unpaired electron and 87% of the atoms' spin on two O, it has 6 O at 2.18 to 2.32 Å, where Ge had 6 O at 1.82 to 1.97 Å, and lies 0.6 Å off the site, and one O atom has moved 1.6 Å off its site.", "At a charge of +1, DD-RSH-CAM leaves a force of 1.7 eV/Å, net of any in the perfect cell, on an atom, so that state might gain up to some tenths of an eV by relaxing. With self-interaction taken out, the study in r²SCAN traps a hole 2.12 eV from the valence-band top, at a charge of −1. Methods can differ by half an eV or more on such a carrier, even on one structure.", "Another form of this crystal is 2 meV per atom lower, so this one may be unstable to a distortion that this supercell can't hold."]}, "run_times": {"this_property": ["Our DFT code, r²SCAN DFPT permittivity and Born charges with their ground state (16 atoms, 60 k-points, 60-point k-mesh for the density and further k-points of its own for the field's response): 22 s on 16 vCPUs (AMD EPYC).", "Our DFT code, RPA@r²SCAN dielectric matrix at one q-point with its ground state (16 atoms, 4 k-points, 758 empty bands, 150 eV screening cutoff): 13 s on 16 vCPUs (AMD EPYC).", "Our DFT code, DD-RSH-CAM single point (16 atoms, 36 k-points): 45 s on 16 vCPUs (AMD EPYC).", "Our DFT code, DD-RSH-CAM's screened stand-in single point with band energies (16 atoms, 36 k-points, bands at 1 k-point): 61 s on 16 vCPUs (AMD EPYC).", "Our DFT code, r²SCAN single point (16 atoms, 60 k-points): 7 s on 4 vCPUs (AMD EPYC).", "Our DFT code, HSE06 single point with band energies (16 atoms, 36 k-points, bands at 1 k-point): 27 s on 16 vCPUs (AMD EPYC).", "Our DFT code, r²SCAN single point with band energies (16 atoms, 120 k-points, bands at 4 k-points): 8 s on 16 vCPUs (AMD EPYC).", "Our DFT code, r²SCAN DFPT Γ-point phonons, permittivity and Born charges with their ground state (16 atoms, 60 k-points, 60-point k-mesh for the density and further k-points of its own for the field's response): 38 s on 16 vCPUs (AMD EPYC).", "pydefect, finite-size charge corrections, 28 runs: 2 to 3 s each on 4 vCPUs, summing to 69 s.", "Its runs, timed or not, include those on the perfect crystal, and the semilocal search for the defect's structures."]}}